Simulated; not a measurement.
{"property": "formation energy and charge levels of a defect in a 2D semiconductor or insulator", "host": "monolayer MoS₂ (2H)", "formula": "MoS2", "defect": "Cl on a site of S", "symbol": "Cl_S", "series": ["Atoms on a site of S, in monolayer MoS₂, with what is put in changing", "Monolayers with Cl on the site of an anion, with the host changing", "Cl_S in monolayer MoS₂, with the biaxial strain changing"], "method": "Plane-wave PAW DFT in our DFT code, on a free-standing monolayer that repeats only in its plane, with no symmetry and no vibrations. r²SCAN+rVV10 made 54 rough relaxations in a cell of 48 sites at one k-point, from different sites, remade bonds, random moves and net spins, and from the lowest neutral shapes among 120 relaxations in the learned potential PET-MAD and in another. r²SCAN+rVV10 relaxed the lowest few at each charge in the main cell of 108 sites at Γ, and HSE06, which has no dispersion here, relaxed the lowest few of those, and each charge's shape at the next. r²SCAN+rVV10 also tried HSE06's lowest. rev-vdW-DF2 relaxed only r²SCAN+rVV10's lowest, or failing that HSE06's. Each of these three functionals has its own lattice, which is held. Forces were brought under 0.025 eV/Å. The charges from −2 to +2 were tried. The screened hybrid is a single point on HSE06's structure. It is r²SCAN with a share of exact exchange that follows the sheet's calculated screening, from 6% at short range to 100% at long range. Spin–orbit coupling is only in the values that name it, which are single points with any moment along the normal. Each listed charge's lowest state in the main cell was tested by our DFT code's search for lower electronic states. A charged cell is corrected to a lone defect by our own form of the dielectric-slab correction (after Komsa and others, Phys. Rev. X 4, 031044), with r²SCAN+rVV10's static polarisabilities and the far atoms' potentials. The large cell has 243 sites.", "lab_check_and_known_error": "This kind missed its lab check for levels, sites and ionisation energies, and passed it for the type of doping. The levels were measured by tunnelling in Mo and W dichalcogenides on substrates, while these sheets are free, and are themselves uncertain by 0.1 to 0.35 eV. With spin–orbit shifts added, HSE06's one-electron levels missed 21 measured depths by 0.30 eV on average (14% of the gap, against a mark of 10%), mostly by being shallower, and ordered 87% of clearly different pairs rightly. Its charge transition levels missed 12 by 0.29 eV (15%), the screened hybrid's by 0.27 (14%), and both ordered only 55% rightly. HSE06 had the measured type of doping in 24 of 26 cases, and the site, shape or spin in 10 of 14, some of them measured on thicker crystals, and two hosts' ionisation energies missed by 3% on average. Before doubtful measurements were set aside those were 25 of 29, 10 of 15 and, for three hosts, 6%. No formation energy was checked against a measurement. In r²SCAN+rVV10, and mostly in Mo and W dichalcogenides, a cell about twice as large moved formation energies and levels by 0.02 eV on average (under 1% of the mean energy or gap), though a shallow carrier's can move by 0.2. In that functional VASP repeated 49 formation energies to 0.02 eV on average (0.7% of their mean size), and 99 levels to under 0.01 eV (0.3% of the gap). In 59 cases from across this kind, a search with three times the starts found an HSE06 state that was over 0.1 eV lower (4% of a typical gap) at 10 of 195 charges, by up to 0.85 eV, though at none in a Mo or W dichalcogenide.", "definitions": "A defect counts as named while its guests stay near their sites and no other atom leaves its own by most of a bond. Other defects of the same atoms, such as swaps, weren't searched in full. Charge transition levels are thermodynamic, between the lowest shapes and spins found at each charge, and include the weakly screened energy of charging a sheet in vacuum. Of the band gaps, only the screened hybrid's and G₀W₀'s have that energy too, so a level just beyond another method's edge (a negative depth) can be inside a free sheet's gap. The screened hybrid's depths can be a few tenths of an eV too large, as its gap is mostly wider than G₀W₀'s and lacks spin–orbit coupling. A substrate or a dielectric would narrow the gap, and make donors and acceptors shallower. A carrier spreads over the cell if its mean weight on the outer half of the atoms is over 60% of that on all. A charge that is only such a carrier isn't counted, and a method that doesn't hold a charge has no value for its levels. A defect that is positive at mid-gap acts as a donor, and one that is negative as an acceptor, while a neutral one may still be a deep trap. There two charges are given where a level lies within 0.1 eV, and a neutral defect's spread carrier counts as given up. The screening length is 2π times the in-plane polarisability. One-electron levels are Kohn–Sham eigenvalues above that method's valence band, aligned by the far atoms with no charge correction. They're among the ten bands on either side of the last filled one, less those that spread over the cell. Without spin or spin–orbit coupling each holds two electrons. HSE06's solid reservoirs have r²SCAN+rVV10's cells, which are scaled to its own minimum unless they hold layers, chains or molecules. In a limit that is rich in one of the host's elements, the monolayer sets the other's, and no further compound is considered. A method in which the monolayer is unstable against its elements has no such limits. Heights count from the bent sheet, and nearest atoms are in Å from the defect's middle, with z along the normal. Moments are Hirshfeld's. A small v is a vacancy.", "notes": ["Cl_S(-1) has another spin within 0.05 eV in HSE06, so its spin is undecided.", "At the charge +2, r²SCAN+rVV10 didn't hold a further hole at the defect.", "At the charge -2 an atom drifted away from the sheet in at least one method, so the levels and the stable charges leave it out."], "host_values": {"lattice_constants_Å": {"HSE06": [3.15], "r²SCAN+rVV10": [3.172], "rev-vdW-DF2": [3.17]}, "bonds_in_HSE06_Å": {"Mo–S": [2.39]}, "band_gap_eV": {"HSE06": 2.22, "screened hybrid": 2.75, "r²SCAN+rVV10": 1.77, "rev-vdW-DF2": 1.73, "r²SCAN+rVV10 with spin–orbit coupling": 1.73, "G₀W₀ from r²SCAN, on HSE06's structure": 2.49}, "valence_band_from_the_vacuum_eV": {"HSE06": -6.38, "screened hybrid": -6.66, "r²SCAN+rVV10": -6.16, "rev-vdW-DF2": -6.16, "r²SCAN+rVV10 with spin–orbit coupling": -6.12}, "static_screening_length_in_r²SCAN+rVV10_Å": 42.2, "formation_energy_eV_per_formula_unit": {"HSE06": -2.92, "r²SCAN+rVV10": -2.78, "rev-vdW-DF2": -2.68}}, "formation_energy_when_neutral_eV": {"from Cl₂ gas and α-S": {"HSE06": 1.31, "r²SCAN+rVV10": 1.0, "rev-vdW-DF2": 1.14, "r²SCAN+rVV10 in the large cell": 1.01}, "on the two limits": "They are lower bounds, since a guest's own compounds with the host's elements may form first, which can raise them by several eV.", "Mo-rich, with Cl from Cl₂ gas": {"HSE06": -0.15, "r²SCAN+rVV10": -0.38, "rev-vdW-DF2": -0.2}, "S-rich, with Cl from Cl₂ gas": {"HSE06": 1.31, "r²SCAN+rVV10": 1.0, "rev-vdW-DF2": 1.14}}, "charge_with_the_Fermi_level_at_mid_gap": {"HSE06": "+1", "screened hybrid": "+1", "r²SCAN+rVV10": "+1", "rev-vdW-DF2": "+1"}, "charges_stable_within_the_gap": {"HSE06": [1, 0], "screened hybrid": [1, 0, -1]}, "charge_transition_levels": [{"transition": "(+1/0)", "from_the_vacuum_eV": {"HSE06": -4.99, "screened hybrid": -4.99, "r²SCAN+rVV10": -5.01, "rev-vdW-DF2": -5.0, "r²SCAN+rVV10 with spin–orbit coupling": -5.01, "r²SCAN+rVV10 in the large cell": -5.0}, "above_the_valence_band_eV": {"HSE06": 1.38, "screened hybrid": 1.67, "r²SCAN+rVV10": 1.15, "rev-vdW-DF2": 1.16, "r²SCAN+rVV10 with spin–orbit coupling": 1.12, "r²SCAN+rVV10 in the large cell": 1.16}, "below_the_conduction_band_eV": {"HSE06": 0.84, "screened hybrid": 1.08, "r²SCAN+rVV10": 0.61, "rev-vdW-DF2": 0.57, "r²SCAN+rVV10 with spin–orbit coupling": 0.61, "r²SCAN+rVV10 in the large cell": 0.61}}, {"transition": "(0/-1)", "from_the_vacuum_eV": {"HSE06": -4.04, "screened hybrid": -4.05, "r²SCAN+rVV10": -4.15, "rev-vdW-DF2": -4.17, "r²SCAN+rVV10 with spin–orbit coupling": -4.16, "r²SCAN+rVV10 in the large cell": -4.13}, "above_the_valence_band_eV": {"HSE06": 2.34, "screened hybrid": 2.61, "r²SCAN+rVV10": 2.01, "rev-vdW-DF2": 1.99, "r²SCAN+rVV10 with spin–orbit coupling": 1.97, "r²SCAN+rVV10 in the large cell": 2.03}, "below_the_conduction_band_eV": {"HSE06": -0.12, "screened hybrid": 0.15, "r²SCAN+rVV10": -0.24, "rev-vdW-DF2": -0.26, "r²SCAN+rVV10 with spin–orbit coupling": -0.24, "r²SCAN+rVV10 in the large cell": -0.27}}], "agreement_of_the_methods": "HSE06, r²SCAN+rVV10 and rev-vdW-DF2 agree on the sign of the formation energy from the elements, and span 0.31 eV, or 24% of the largest. HSE06, screened hybrid, r²SCAN+rVV10 and rev-vdW-DF2 agree on its charge at mid-gap. From the vacuum, the 4 functionals' (+1/0) levels span 0.02 eV, or 1% of HSE06's gap. From the vacuum, the 4 functionals' (0/-1) levels span 0.13 eV, or 6% of HSE06's gap.", "states": [{"charge": 1, "method": "HSE06", "net_spin_μB": 0, "structure": "One Cl lies 0.08 Å outwards from a site of S, with 3 Mo at 2.45 Å.", "Bader_charges_e": ["Cl -0.50"], "one_electron_levels_in_the_gap_eV": {"HSE06": [], "r²SCAN+rVV10 with spin–orbit coupling": ["1.56 (×4): empty"]}, "charge_correction_eV": 0.77, "nearest_atoms": ["Cl 0.00 0.00 1.66", "Mo 0.00 -1.84 0.04", "Mo -1.59 0.92 0.04", "Mo 1.59 0.92 0.04", "S 0.00 0.00 -1.48", "S -1.59 2.75 1.57", "S 1.59 -2.75 1.57", "S 3.17 0.00 1.57", "S 1.59 2.75 1.57", "S -3.17 0.00 1.57", "S -1.59 -2.75 1.57"]}, {"charge": 0, "method": "HSE06", "net_spin_μB": 1, "structure": "One Cl lies 0.23 Å outwards and 0.16 Å sideways from a site of S, with 3 Mo at 2.47 (×2) and 2.78 Å.", "largest_moments_μB": ["Mo 0.70", "Cl 0.10", "Mo 0.09", "Mo 0.09"], "Bader_charges_e": ["Cl -0.54"], "one_electron_levels_in_the_gap_eV": {"HSE06": ["1.05: up, filled, 63% on Mo, 25% on S, 12% on Cl"], "r²SCAN+rVV10 with spin–orbit coupling": ["1.22: filled"]}, "nearest_atoms": ["Cl 0.00 0.00 1.80", "Mo 0.13 -1.76 0.07", "Mo -1.46 0.99 0.07", "Mo 1.78 1.02 -0.08", "S 0.13 0.08 -1.47", "S -1.46 -2.68 1.58", "S -3.05 0.07 1.58", "S 3.29 0.10 1.53", "S 1.73 2.80 1.53", "S 1.73 -2.66 1.58", "S -1.44 2.83 1.58"]}, {"charge": -1, "method": "HSE06", "net_spin_μB": 2, "structure": "One Cl lies 0.40 Å outwards and 0.18 Å sideways from a site of S, with 3 Mo at 2.50 and 2.82 (×2) Å.", "largest_moments_μB": ["Mo 0.75", "Mo 0.75", "Mo 0.26", "Cl 0.19", "Mo -0.09", "Mo -0.07", "Mo -0.07"], "Bader_charges_e": ["Cl -0.59"], "one_electron_levels_in_the_gap_eV": {"HSE06": ["1.23: up, filled, 65% on Mo, 24% on S, 11% on Cl", "1.32: up, filled, 62% on Mo, 25% on S, 13% on Cl", "0.07: down, filled, 62% on Mo, 37% on S"], "r²SCAN+rVV10 with spin–orbit coupling": ["0.03: filled", "1.49: filled", "1.53: filled"]}, "charge_correction_eV": 0.77, "nearest_atoms": ["Cl 0.00 0.00 1.95", "Mo 0.00 -1.66 0.09", "Mo -1.62 1.14 -0.06", "Mo 1.63 1.13 -0.06", "S 0.00 0.17 -1.48", "S -1.60 -2.58 1.59", "S 1.61 -2.58 1.59", "S 1.57 2.91 1.54", "S -1.57 2.91 1.54", "S 3.15 0.20 1.53", "S -3.15 0.20 1.53"], "next_states_found": [{"higher_by_eV": {"HSE06": 0.0}, "net_spin_μB": 2, "structure": "One Cl lies 0.26 Å outwards and 0.15 Å sideways from a site of S, with 3 Mo at 2.55 (×2) and 2.79 Å."}, {"higher_by_eV": {"HSE06": 0.05}, "net_spin_μB": 0, "structure": "One Cl lies 0.27 Å outwards and 0.18 Å sideways from a site of S, with 3 Mo at 2.54, 2.56 and 2.82 Å. Its moments are opposed (a broken-symmetry state), so this isn't a true gap between multiplets."}]}], "run_times": ["r²SCAN+rVV10 single point in our DFT code (48 atoms): 16 s on 4 vCPUs (AMD EPYC).", "r²SCAN+rVV10 rough relaxations of the search, up to eight in turn, in our DFT code, 18 runs (48 atoms): 18 to 7,055 s each on 4 vCPUs (AMD EPYC, Intel Xeon).", "relaxations with a learned potential, and not DFT (48 atoms): 4 s on one shared H100.", "relaxations with the learned potential PET-MAD, and not DFT (48 atoms): 109 s on 16 vCPUs (AMD EPYC).", "r²SCAN+rVV10 single point in our DFT code, 5 runs (108 atoms): 24 to 45 s each on 16 vCPUs (AMD EPYC).", "r²SCAN+rVV10 relaxation in our DFT code, 9 runs (108 atoms): 30 to 1,194 s each on 16 vCPUs (AMD EPYC, Intel Xeon).", "HSE06 single point in our DFT code (108 atoms): 13 s on one H200.", "HSE06 relaxation in our DFT code, 10 runs (108 atoms): 55 to 376 s each on 16 vCPUs (AMD EPYC).", "HSE06 relaxation in our DFT code (108 atoms): 50 s on one H100.", "HSE06 search for a lower electronic state in our DFT code, 3 runs (108 atoms): 605 to 995 s each on 16 vCPUs (AMD EPYC).", "r²SCAN+rVV10 search for a lower electronic state in our DFT code, 4 runs (108 atoms): 144 to 771 s each on 16 vCPUs (AMD EPYC, Intel Xeon).", "screened hybrid single point in our DFT code (108 atoms): 22 s on one H200.", "screened hybrid single point with a search for a lower electronic state in our DFT code, 3 runs (108 atoms): 805 to 2,018 s each on 16 vCPUs (AMD EPYC).", "rev-vdW-DF2 single point in our DFT code (108 atoms): 21 s on 16 vCPUs (AMD EPYC).", "rev-vdW-DF2 relaxation with a search for a lower electronic state in our DFT code, 3 runs (108 atoms): 39 to 112 s each on 16 vCPUs (AMD EPYC).", "r²SCAN+rVV10 spin–orbit single point in our DFT code (108 atoms): 10 s on one H200.", "r²SCAN+rVV10 spin–orbit single point with a search for a lower electronic state in our DFT code, 3 runs (108 atoms): 144 to 382 s each on 32 vCPUs (AMD EPYC).", "r²SCAN+rVV10 single point in our DFT code (243 atoms): 14 s on one H200.", "r²SCAN+rVV10 relaxation in our DFT code, 3 runs (243 atoms): 80 to 170 s each on 32 vCPUs (AMD EPYC).", "HSE06 search for a lower electronic state in our DFT code (108 atoms): 33 s on one H100."]}